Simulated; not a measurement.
{"formula": "LaCu2As2O4Te2", "space_group": "C2/m", "property": "orbital make-up of the electronic states", "method": {"name": "r²SCAN, with Löwdin's projections of the states", "program": "our DFT code", "known_error": "In our tests on 61 crystals, our DFT code and VASP agreed within 0.05 eV on a centre and 1 point on a share nine times in ten, but another choice of orbitals often changes a share by 10 to 60% of itself, and typically moves a centre by 0.1 eV, or by 0.3 for an early metal's d and 0.7 for a metal's p."}, "notes": ["Our DFT code projects the states on free atoms' orbitals, made orthogonal by Löwdin's method, and our own script averages over energy, so counts and shares are approximate.", "A shell's centre is the mean energy of the middle 80% of its filled states, over all its element's atoms, and its marks are the means around their 10% and 90% points. Its count includes its share of the bonds, so a formally empty shell has one too.", "What a shell has below the lowest energy that is counted, as in the 2s bands of N, O and F, is left out, so its count can be short.", "Energies are from the Fermi level, and states are counted down to −12 eV, or −17 for As 4s and Te 5s. A shell may have gaps between its marks, so its centre is a mean and needn't be a level. Weight in a distant band can pull a mark far out, and the centre too.", "Densities of states are of both spins, and are converged to about 5%, except beside narrow peaks and in dips. Those at the Fermi level are averaged over about 0.1 eV, so beside a steep edge they take in its tail.", "The rest of the states lies in shells that aren't named, such as most elements' outer s, or in no orbital, as between the atoms. Most metals' empty p shells aren't projected on, so their neighbours' counts and shares take in part of that weight.", "The d shell of La is wide enough to take in part of the neighbours' states, so its weight in the filled states and at the Fermi level can be too high.", "The f shell of La is empty in the free atom, so its count is mixed in from other states, and its weight in the filled states and at the Fermi level depends much on the projection.", "These states are calculated without spin–orbit coupling, which would split Te 5p."], "structure": {"cell": {"a": 5.875, "b": 5.88, "c": 12.494, "beta": 97.83}, "sites": [["La", "2a", 0, 0, 0], ["Cu", "4h", 0, 0.2781, 0.5], ["As", "4i", 0.4678, 0, 0.1902], ["O", "8j", 0.1668, 0.2816, 0.8875], ["Te", "4i", 0.1929, 0, 0.3734]], "relaxed_in": "r²SCAN", "starting_structure": "a calculated one from the Alexandria database"}, "values": {"filled_shells": {"La 5d": {"electrons_per_atom": 1.1, "centre_eV": -4.69, "lower_mark_eV": -7.1, "upper_mark_eV": -2.7}, "La 4f": {"electrons_per_atom": 0.2, "centre_eV": -3.53, "lower_mark_eV": -6.1, "upper_mark_eV": -2.0}, "Cu 3d": {"electrons_per_atom": 9.8, "centre_eV": -2.59, "lower_mark_eV": -3.7, "upper_mark_eV": -1.3}, "As 4s": {"electrons_per_atom": 1.4, "centre_eV": -8.52, "lower_mark_eV": -11.0, "upper_mark_eV": -2.2}, "As 4p": {"electrons_per_atom": 1.9, "centre_eV": -4.78, "lower_mark_eV": -6.6, "upper_mark_eV": -1.5}, "O 2p": {"electrons_per_atom": 4.8, "centre_eV": -4.03, "lower_mark_eV": -6.8, "upper_mark_eV": -2.4}, "Te 5s": {"electrons_per_atom": 1.8, "centre_eV": -11.44, "lower_mark_eV": -12.1, "upper_mark_eV": -6.8}, "Te 5p": {"electrons_per_atom": 4.5, "centre_eV": -2.89, "lower_mark_eV": -5.3, "upper_mark_eV": -0.6}}, "states_at_the_fermi_level_per_eV_per_atom": 0.18, "mean_states_per_eV_per_atom_in_ranges_from_the_fermi_level": {"−1.5 to 0 eV": 0.39, "−0.3 to 0 eV": 0.19, "0 to 0.3 eV": 0.2, "0 to 1.5 eV": 0.091}, "shares_at_the_fermi_level_percent": {"Te 5p": 60, "Cu 3d": 28, "As 4p": 4, "O 2p": 3, "As 4s": 1, "Te 5s": 1, "the rest": 3}, "states_at_the_fermi_level_per_eV_per_atom_of_its_element": {"La 5d": 0.006, "La 4f": 0.002, "Cu 3d": 0.28, "As 4s": 0.009, "As 4p": 0.045, "O 2p": 0.015, "Te 5s": 0.009, "Te 5p": 0.6}}, "ground_state": {"method": "r²SCAN", "program": "our DFT code", "energy_above_hull_meV_per_atom": 79, "magnetic_order": "none"}, "notes_on_the_results": {"notes": ["Within 1.5 eV of the Fermi level the density of states, per eV and atom and averaged over about 0.1 eV, is highest (0.65) at −0.65 eV. It stays above half of that from −1.53 to −0.43 eV, which reaches beyond those 1.5 eV. Unaveraged, it is under 0.002, as in a gap or a very light band, from about +0.59 to +1.24 eV.", "The remaining notes are on the crystal's structure and ground state.", "The ground state's Fermi level lies about 0.6 eV below a gap of about 0.7 eV, with 1 hole between them for every 11 atoms."]}, "run_times": {"this_property": ["Our DFT code, r²SCAN single point with density of states (11 atoms, 243 k-points, 1,536-point k-mesh for the density of states): 46 s on 16 vCPUs (AMD EPYC)."]}}